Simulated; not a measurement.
{"formula": "BaCaO2", "space_group": "Pnma", "property": "point defect", "of": {"defect": "interstitial Ca"}, "method": {"name": "r²SCAN supercell at one k-point, searched from several starting structures in PBEsol, relaxed in VASP, given its energies by single points in our DFT code, corrected for its size, and set against HSE06's band edges", "program": "VASP 6.6.1 for the supercells' structures, with our DFT code for their energies, our DFT code for the band edges and the permittivity, and pydefect 0.10.1 for the correction", "known_error": "This sort of defect wasn't checked systematically, but donors' levels deeper than 0.1 eV were 0.4 eV from measured ones on average, and anion vacancies' 0.6 eV; formation energies were 0.5 eV off for Schottky and Frenkel pairs, nearly all in halides, and a like calculation of neutral oxygen vacancies was 0.8 eV off. All those tests but the oxygen vacancies' had VASP's energies for the supercells, and not our DFT code's. The cells weren't relaxed again in our DFT code, which would usually change the energies only slightly."}, "notes": ["Charges from +2 to 0 were calculated, in a supercell of 64 atoms whose images lie 9.7 Å apart. There, at one mean-value k-point, away from Γ, VASP relaxed six defect structures with PBEsol, and then, with r²SCAN, the best at each charge that the defect held. A relaxation stops, often at its first step in the second functional, once it is predicted to gain under 4 meV more in the first or 8 meV in the second, and that gain is counted. One that runs out of steps may have up to 50 meV left. The size correction (after Kumagai and Oba) uses a static permittivity of 15.0 to 18.8 by axis.", "Only its likeliest places were calculated, so a lower one may have been missed. Only the nearest neighbours are listed, so longer bonds may be left out. HSE06 often makes so wide a gap too narrow, by a few tenths of an eV or, in the widest, by over 2 eV, so levels may lie further from one edge or both than is given, and one just inside the true gap may be missed. The edges' error also passes into the formation energies of charged states, and of those with a shallow or localised carrier.", "The remaining notes are on the crystal's structure and ground state.", "The gap in r²SCAN is typically 20 to 30% too narrow, by our tests."], "caution": "Some of these results are doubtful; see the notes after them.", "values": {"host_band_gap_eV": 4.27, "stable_charges": [2, 1], "further_charges_may_be_stable": true, "transition_levels": [{"charges": "+2/+1", "above_valence_band_eV": null, "below_conduction_band_eV": null}], "formation_energy_with_fermi_level_at_valence_band_top_eV": {"+2": -2.4, "+1": null}, "formation_energy_with_fermi_level_in_mid_gap_eV": 1.87, "growth_for_these_energies": {"favours_the_defect": "most", "chemical_potentials_from_elements_at_0_K_eV": {"Ca": -0.98}, "in_equilibrium_with": ["the phases into which the crystal would decompose, in its place", "solid BaO from the Materials Project", "solid CaO from the Materials Project", "solid Ba₂O from our own calculations"]}, "opposite_growth": {"chemical_potentials_from_elements_at_0_K_eV": {"Ca": -5.34}, "in_equilibrium_with": ["the phases into which the crystal would decompose, in its place", "O₂ gas at 1000 K and 1 bar", "solid CaO from the Materials Project"], "adds_to_formation_energy_eV": 4.36}}, "structure": {"cell": {"a": 6.256, "b": 3.713, "c": 12.127}, "sites": [["Ba", "4c", 0.0896, 0.25, 0.1421], ["Ca", "4c", 0.413, 0.25, 0.8926], ["O", "4c", 0.1561, 0.25, 0.752], ["O", "4c", 0.2158, 0.25, 0.4817]], "relaxed_in": "r²SCAN", "starting_structure": "a calculated one from the Materials Project"}, "ground_state": {"method": "r²SCAN", "program": "our DFT code", "energy_above_hull_meV_per_atom": 59, "magnetic_order": "none"}, "notes_on_the_results": {"notes": ["Aligned by the mean electrostatic potential, HSE06's valence-band top lies 0.72 eV below r²SCAN's, and its conduction-band bottom 0.33 eV above r²SCAN's, whose gap is 3.22 eV with the supercell's settings. Unless it is said below, a deep level stays put while those edges move, so its depth changes by that edge's shift.", "The formation energies and levels are from single points in our DFT code with r²SCAN, at the same k-point, on the structures that VASP relaxed: the perfect cell's and the defect's at a charge of +2. The elements' energies are our DFT code's too, as the chemical potentials are. The structures, the spins, the orbitals that decide which states count, the trapped electron's binding and the band masses are VASP's. So are r²SCAN's own gap and band edges above. Any other structure's energy is VASP's, plus the two codes' difference at the nearest of those charges.", "The level (+2/+1) isn't settled: at a charge of +1, the search for a trapped electron found only one that has at most a quarter of its orbital on any one atom, and whose depth this method can't give. Such a carrier can still be a small polaron that one atom shares with its neighbours. By r²SCAN or r²SCAN+rVV10, with the self-interaction taken out, most that we examined had over two thirds of their orbital on seven atoms. It isn't known whether the defect can turn negative.", "At a charge of +2, it has 4 O at 2.23 Å and 1 Ca at 2.61 Å.", "These energies put the crystal 59 meV per atom above its competing phases of other formulas, so it is taken as level with them, which narrows the chemical potentials' range or fixes them. From its element at 0 K, whatever else that would form, it costs 0.98 eV less.", "These further numbers aren't settled. A state at a charge of +1 isn't counted, since some of the charge is in a band. If it is counted, then by r²SCAN's own states, at +2 and +1, (+2/+1) lies 0.04 eV below the conduction-band bottom. A carrier in a wide orbital is counted from its band edge there, and moves with it from r²SCAN to HSE06. The energy of an electron in a wide orbital depends on the cell. At its one k-point, the perfect crystal's lowest empty level lies 0.35 eV above the conduction-band bottom. At a charge of +1 the search for a trapped electron found one that is bound by 0.53 eV, but only 21% of it lies on its leading atom. The distortion that traps the electron costs 0.58 eV, so that its light would peak at 3.16 eV.", "Whether a charge more negative than +1 is stable isn't known, since that turns on an energy that this method can't give.", "These numbers aren't settled, and are only for information. With the Fermi level at the valence-band top, the formation energy came out at 1.73 eV or less at a charge of +1 and 5.97 eV or less at 0. A bound isn't a run's energy, but that of the next charge with a weakly bound carrier added.", "O₂ is taken as no richer than at 1000 K and 1 bar, and all else is at 0 K. With the Fermi level less than 1.20 eV above the valence-band top its energy is below zero, so it would form until it had pushed the Fermi level back. No growth is in equilibrium with so unstable a crystal. Its own atoms' chemical potentials are on average 0.06 eV higher than those that are used, and one element's may be many times that, which would shift the formation energies, but not the levels."]}, "run_times": {"this_property": ["Our DFT code, r²SCAN single point (16 atoms, 30 k-points): 11 s on 4 vCPUs (AMD EPYC).", "Our DFT code, HSE06 single point with band energies (16 atoms, 30 k-points, bands at 1 k-point): 40 s on 16 vCPUs (AMD EPYC).", "Our DFT code, r²SCAN single point with band energies (16 atoms, 64 k-points, bands at 4 k-points): 14 s on 4 vCPUs (AMD EPYC).", "Our DFT code, r²SCAN DFPT Γ-point phonons, permittivity and Born charges with their ground state (16 atoms, 30 k-points, further k-points of its own for the field's response): 34 s on 16 vCPUs (AMD EPYC).", "pydefect, finite-size charge corrections, 14 runs: 2 to 6 s each on 4 vCPUs (AMD EPYC), summing to 46 s.", "Our DFT code, r²SCAN single point, 2 runs (1 k-point): 15 s (65 atoms, charged cell) and 17 s (64 atoms) on 4 vCPUs (Intel Xeon).", "Its runs, timed or not, include those on the perfect crystal, and any on an element, but not those behind its hull of competing phases."]}}